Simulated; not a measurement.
{"formula": "BaCu2ZrSe4", "space_group": "I222", "property": "band gap under pressure", "method": {"name": "r²SCAN+rVV10, from cells of slightly less and more volume with the shape and atoms relaxed, at 0 K", "program": "dft", "known_error": "In our tests of r²SCAN on nine mostly stiff crystals without moments, the gap's dE/d ln V was on average 1.0 eV from the measured one and its dE/dP 7 meV per GPa, though a soft crystal's error per GPa can be many times that."}, "notes": ["The remaining notes are on the crystal's structure and ground state.", "r²SCAN+rVV10 puts Cu's and Ag's filled d levels too high, so such a compound's gap is typically 0.6 to 1.1 eV too narrow, and can close."], "caution": "Some of these results are doubtful; see the notes after them.", "values": {"gap_slope_with_pressure_meV_per_GPa": -139, "gap_slope_with_log_volume_eV": 4.37, "least_direct_gap_slope_with_log_volume_eV": 2.77, "hydrostatic_bulk_modulus_GPa": 31.4}, "structure": {"cell": {"a": 6.406, "b": 7.742, "c": 8.536}, "sites": [["Ba", "2a", 0, 0, 0], ["Cu", "4j", 0, 0.5, 0.1436], ["Zr", "2c", 0, 0, 0.5], ["Se", "8k", 0.2242, 0.1869, 0.3208]], "relaxed_in": "r²SCAN+rVV10", "starting_structure": "a calculated one from the Alexandria database"}, "ground_state": {"method": "r²SCAN+rVV10", "program": "dft", "energy_above_hull_meV_per_atom": 136, "band_gap_eV": 1.19, "magnetic_order": "none"}, "notes_on_the_results": {"notes": ["With 2% less and more volume (steps of 0.02 in ln V), and the shape and atoms relaxed, the pressure changes by +0.66 and −0.60 GPa, which is a bulk modulus of 31.4 GPa. Each 1% of volume changes a by 0.13%, b by 0.50% and c by 0.37%.", "The r²SCAN+rVV10 gap changes by −90 meV when squeezed and by +85 meV when stretched, so dE/d ln V is 4.37 eV and dE/dP is −139.3 meV per GPa.", "The least direct gap changes by −58 meV when squeezed and by +53 meV when stretched, so its dE/d ln V is 2.77 eV and its dE/dP is −88.2 meV per GPa.", "A small strain leads to a lower energy, so the structure may be unstable, and these results are for it with its symmetry kept.", "The remaining notes are on the crystal's structure and ground state.", "The crystal lies 136 meV per atom above another structure of this formula, one from our own calculations in space group C2/m."]}, "run_times": {"this_property": ["r²SCAN+rVV10 relaxation in a fixed cell, 6 runs (8 atoms, 192 k-points): from 10 s (2 steps) to 20 s (4 steps) on 16 vCPUs (AMD EPYC), summing to 91 s.", "r²SCAN+rVV10 single point with band energies, 3 runs (8 atoms, 45 k-points, bands at 39 k-points): 18 to 20 s each on 4 vCPUs (AMD EPYC), summing to 56 s.", "Together these used 28 vCPU-minutes."]}}